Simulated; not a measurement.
{"formula": "LiVOsGe", "space_group": "F-43m", "property": "orbital make-up of the electronic states", "method": {"name": "r²SCAN, with Löwdin's projections of the states", "program": "our DFT code", "known_error": "In our tests on 61 crystals, our DFT code and VASP agreed within 0.05 eV on a centre and 1 point on a share nine times in ten, but another choice of orbitals often changes a share by 10 to 60% of itself, and typically moves a centre by 0.1 eV, or by 0.3 for an early metal's d and 0.7 for a metal's p."}, "notes": ["Our DFT code projects the states on free atoms' orbitals, made orthogonal by Löwdin's method, and our own script averages over energy, so counts and shares are approximate.", "A shell's centre is the mean energy of the middle 80% of its filled states, over all its element's atoms, and its marks are the means around their 10% and 90% points. Its count includes its share of the bonds, so a formally empty shell has one too.", "Energies are from the valence-band top, and states are counted down to −12 eV, or −17 for V 3d, Ge 4s and Ge 4p. A shell may have gaps between its marks, so its centre is a mean and needn't be a level. Weight in a distant band can pull a mark far out, and the centre too.", "The shares of the highest filled and the lowest empty state are means over any states that are degenerate with them. Those within 0.3 eV can differ, since a flatter band nearby can outweigh that state.", "The rest of the states lies in shells that aren't named, such as most elements' outer s, or in no orbital, as between the atoms. Most metals' empty p shells aren't projected on, so their neighbours' counts and shares take in part of that weight.", "These states are calculated without spin–orbit coupling, which would split Os 5d.", "The remaining notes are on the crystal's structure and ground state.", "In an intermetallic compound, boride, carbide or silicide of a transition metal, the gap in r²SCAN can be too wide as well as too narrow."], "values": {"filled_shells": {"V 3d": {"electrons_per_atom": 3.9, "centre_eV": -1.84, "lower_mark_eV": -4.5, "upper_mark_eV": -0.6}, "Os 5d": {"electrons_per_atom": 7.2, "centre_eV": -2.86, "lower_mark_eV": -4.9, "upper_mark_eV": -1.2}, "Ge 4s": {"electrons_per_atom": 1.3, "centre_eV": -9.72, "lower_mark_eV": -10.6, "upper_mark_eV": -5.8}, "Ge 4p": {"electrons_per_atom": 3.3, "centre_eV": -3.92, "lower_mark_eV": -5.8, "upper_mark_eV": -0.8}}, "shares_within_0.3_eV_of_the_valence_band_top_percent": {"V 3d": 39, "Os 5d": 35, "Ge 4p": 16, "the rest": 10}, "shares_within_0.3_eV_of_the_conduction_band_bottom_percent": {"V 3d": 85, "Ge 4p": 5, "Os 5d": 5, "Ge 4s": 1, "the rest": 5}, "shares_of_the_highest_filled_state_percent": {"Os 5d": 38, "V 3d": 37, "Ge 4p": 14, "the rest": 11}, "shares_of_the_lowest_empty_state_percent": {"V 3d": 98, "the rest": 2}}, "structure": {"cell": {"a": 5.934}, "sites": [["Li", "4a", 0, 0, 0], ["V", "4c", 0.25, 0.25, 0.25], ["Os", "4b", 0.5, 0.5, 0.5], ["Ge", "4d", 0.75, 0.75, 0.75]], "relaxed_in": "r²SCAN", "starting_structure": "a calculated one from the Open Quantum Materials Database"}, "ground_state": {"method": "r²SCAN", "program": "our DFT code", "energy_above_hull_meV_per_atom": 0, "magnetic_order": "none"}, "run_times": {"this_property": ["Our DFT code, r²SCAN single point with density of states (4 atoms, 9×9×9 k-mesh, 16×16×16 k-mesh for the density of states): 24 s on 4 vCPUs (Intel Xeon)."]}}